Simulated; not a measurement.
{"material": "WRh₃ on InAlP₂(001)", "family": "metallic compounds on III–V and II–VI semiconductors", "design": {"semiconductor": "InAlP2", "face": "(001)", "contact": "WRh3"}, "name": "WRh₃ on InAlP₂(001)", "semiconductor": "InAlP2", "semiconductor_face": "(001)", "contact": "WRh3", "contact_structure": "relaxed from COD 1523678", "contact_space_group": "P6_3/mmc", "spin": "none, so any magnetic order is left out", "terminating_element": null, "segregated_element": null, "method": "Periodic cells of alternating semiconductor and contact, each with two interfaces and its own orientation of the contact, which takes the strain. The learned potential PET-MAD chose each cell's endings and arrangement. Our DFT code then relaxed all but the semiconductor's middle in r²SCAN (PAW, 480 eV). A barrier joins r²SCAN's Fermi level to the bulk's HSE06 band edges through the electrostatic potential in that middle, with spin–orbit coupling in the valence edge. It and the interface energy are means of the cell's two interfaces. The interface energy is against the bulk semiconductor and the strained contact, whose strain energy is the learned potential's, at the chemical potentials given, which are in the middle of any range that is left free, and against the pure element for any added atoms. That with no reservoir has each cell at the potentials that favour it least, of those that the two crystals allow with the difference between the two mixed elements held as given. A relaxation has settled once its forces are under 0.12 eV/Å and the next step promises under 0.03 eV, or once they are under 0.35 eV/Å and two steps have gained under 0.03 eV.", "check_against_measurements": {"summary": "This method failed its comparison with measurements on such contacts. Against 47 published barriers of cleanly laid contacts on III–V crystals, nearly all pure metals and two on an antimony-covered face, it was 0.30 eV off (root mean square), and 0.19 eV too low on average. The difference between two contacts on one crystal was 0.22 eV off, which is worse than the 0.17 eV of predicting none, though the difference between two semiconductors under one metal did beat that. These compounds, the ordered alloys and interface energies are unchecked. So these values are this method's, and aren't known to be a real contact's.", "properties": {}}, "notes": ["every interface is clean and at 0 K; the search lets the outer 3 to 4 Å of each crystal mix, which for a reactive metal can take up most or all of the contact, as that may be only 11 Å thick", "the search is short and can miss the lowest arrangement, and the barriers have no image lowering or band bending", "the k-mesh is shifted to leave out the zone's centre, so states at a band's very edge aren't sampled; a negative barrier means that the Fermi level lies in the band, and its size is rough", "VASP supplied the band edges' small steps from the k-mesh to the true extrema, and the spin–orbit shift", "the two mixed elements' chemical potentials differ as the energies of formation of InP and AlP do, or as nearly as the contact allows", "InAlP₂ is an ordered crystal, which stands for the alloy with equal parts"], "caution": "Some of these results are doubtful; see the notes after them.", "electron_barrier_eV": 1.31, "hole_barrier_eV": 0.92, "hse06_band_gap_eV": 2.23, "interface_energy_J_per_m2": 0.15, "interface_energy_with_no_reservoir_J_per_m2": 0.48, "values_are": "means over the cells", "cells_without_a_result": 0, "barrier_standard_error_eV": 0.12, "barrier_standard_error_is": "from these cells' scatter", "chemical_potentials_against_the_elements_eV": {"In": -0.36, "Al": -1.1, "P": -0.36, "W": -0.56, "Rh": -0.19}, "cells": [{"contact_face": "(10-10)", "contact_strains_percent": [3.8, -1.9], "area_angstrom2": 96.6, "formula": "Al24In24P48Rh66W16", "electron_barrier_eV": 1.43, "hole_barrier_eV": 0.8, "interface_energy_J_per_m2": 0.07, "depth_of_the_deepest_atom_whose_bonding_differs_from_the_bulks_angstrom": 4.0, "k_mesh": [6, 2, 1], "largest_force_eV_per_angstrom": 0.117, "relaxation_settled": true, "thickest_mixed_layer_angstrom": 1.7, "contact_atoms": 82, "contact_atoms_over_3.6_angstrom_from_the_semiconductors": 32, "structure_from_the_learned_potential": {"lattice_angstrom": [[4.012, 4.012, 0.0], [-12.035, 12.035, 0.0], [3.41, -0.559, 34.08]], "species": ["W", "Rh", "Rh", "W", "Rh", "Rh", "W", "W", "Rh", "Rh", "Rh", "Rh", "Rh", "Rh", "Rh", "Rh", "P", "Rh", "Rh", "Rh", "P", "P", "Rh", "Rh", "Rh", "P", "P", "P", "Rh", "Rh", "Rh", "In", "In", "In", "In", "In", "In", "P", "P", "P", "P", "P", "P", "Al", "Al", "Al", "Al", "Al", "Al", "P", "P", "P", "P", "P", "P", "In", "In", "In", "In", "In", "In", "P", "P", "P", "P", "P", "P", "Al", "Al", "Al", "Al", "Al", "Al", "P", "P", "P", "P", "P", "P", "In", "In", "In", "In", "In", "In", "P", "P", "P", "P", "P", "P", "Al", "Al", "Al", "Al", "Al", "Al", "P", "P", "P", "P", "P", "P", "In", "In", "In", "In", "In", "In", "Rh", "P", "P", "P", "P", "Rh", "Al", "Al", "Al", "Al", "Al", "Al", "Rh", "P", "P", "Rh", "Rh", "Rh", "Rh", "Rh", "Rh", "Rh", "Rh", "Rh", "Rh", "Rh", "Rh", "Rh", "Rh", "W", "W", "Rh", "Rh", "Rh", "W", "W", "Rh", "W", "W", "W", "W", "Rh", "Rh", "Rh", "Rh", "Rh", "Rh", "Rh", "Rh", "Rh", "Rh", "Rh", "Rh", "Rh", "Rh", "Rh", "Rh", "Rh", "Rh", "Rh", "Rh", "Rh", "Rh", "Rh", "Rh", "W", "W", "W", "W"], "cartesian_positions_angstrom": [[1.73, 5.663, -14.777], [-0.25, 3.643, -14.715], [-6.223, 9.678, -14.693], [-4.272, 11.71, -14.654], [-9.375, 12.702, -14.606], [-3.199, 6.733, -14.601], [-1.275, 8.664, -14.582], [-7.204, 14.77, -14.563], [-6.802, 12.219, -14.076], [-2.783, 4.112, -14.004], [-5.758, 7.161, -13.844], [-8.784, 10.113, -13.84], [-0.722, 6.117, -13.802], [2.232, 3.206, -13.76], [-3.703, 9.27, -13.702], [0.121, 1.21, -13.701], [0.253, 3.474, -12.451], [-4.15, 5.653, -12.246], [1.433, 5.413, -12.22], [-7.957, 13.683, -12.21], [-3.552, 11.036, -12.093], [-7.75, 11.263, -12.103], [-6.685, 9.148, -12.068], [-10.048, 11.802, -12.02], [-2.189, 7.666, -11.997], [-4.586, 7.965, -11.95], [0.121, 7.363, -11.963], [3.609, 3.825, -11.899], [-5.549, 11.973, -11.782], [-1.727, 4.21, -11.587], [-0.063, 1.814, -10.934], [-2.042, 9.627, -10.111], [-5.958, 13.958, -10.013], [-9.639, 13.6, -10.013], [-2.148, 6.123, -9.795], [-5.949, 10.314, -9.735], [-2.178, 2.617, -9.525], [0.114, 1.998, -8.421], [-4.169, 6.011, -8.279], [-3.905, 9.997, -8.311], [-8.021, 10.052, -8.292], [-7.898, 14.006, -8.263], [-0.139, 6.073, -8.166], [0.009, 0.012, -7.06], [-7.975, 8.02, -7.031], [0.046, 3.985, -7.032], [-4.059, 8.014, -7.006], [-8.003, 12.023, -6.957], [-4.066, 4.072, -6.907], [-5.972, 12.024, -5.7], [-10.04, 12.042, -5.701], [-2.068, 8.022, -5.662], [-6.025, 8.033, -5.676], [2.033, 4.014, -5.716], [-1.981, 4.007, -5.71], [-6.018, 10.03, -4.14], [-6.018, 14.041, -4.14], [-2.006, 6.018, -4.14], [-2.006, 10.03, -4.14], [-10.03, 14.041, -4.14], [2.006, 6.018, -4.14], [-4.012, 10.03, -2.588], [-8.024, 10.03, -2.588], [0.0, 6.018, -2.588], [-4.012, 6.018, -2.588], [-8.024, 14.041, -2.588], [0.0, 2.006, -2.588], [-4.012, 12.035, -1.294], [-8.024, 12.035, -1.294], [0.0, 8.024, -1.294], [-4.012, 8.024, -1.294], [0.0, 0.0, -1.294], [0.0, 4.012, -1.294], [-6.018, 12.035, 0.0], [-10.03, 12.035, 0.0], [-2.006, 8.024, 0.0], [-6.018, 8.024, 0.0], [2.006, 4.012, 0.0], [-2.006, 4.012, 0.0], [-6.018, 10.03, 1.552], [-6.018, 14.041, 1.552], [-2.006, 6.018, 1.552], [-2.006, 10.03, 1.552], [-10.03, 14.041, 1.552], [2.006, 6.018, 1.552], [-4.012, 10.03, 3.104], [-8.024, 10.03, 3.104], [0.0, 6.018, 3.104], [-4.012, 6.018, 3.104], [-8.024, 14.041, 3.104], [0.0, 2.006, 3.104], [-4.012, 12.035, 4.398], [-8.024, 12.035, 4.398], [0.0, 8.024, 4.398], [-4.012, 8.024, 4.398], [0.0, 0.0, 4.398], [0.0, 4.012, 4.398], [-6.01, 12.043, 5.751], [-10.036, 11.971, 5.72], [-2.011, 7.98, 5.679], [-5.999, 8.12, 5.707], [2.025, 4.047, 5.654], [-2.034, 3.994, 5.634], [-6.466, 10.058, 7.419], [1.673, 6.042, 7.224], [1.997, 2.021, 7.152], [-2.008, 10.049, 7.111], [-1.799, 5.989, 7.217], [-9.519, 10.041, 7.392], [-0.086, 5.052, 8.883], [-7.929, 13.706, 8.683], [-3.953, 5.843, 8.737], [-3.99, 10.53, 8.698], [-0.108, 2.634, 8.748], [-6.3, 14.577, 10.284], [-1.894, 4.1, 10.279], [-5.91, 12.173, 10.368], [-10.849, 13.065, 10.273], [-5.021, 7.308, 10.25], [-2.847, 9.118, 10.291], [-8.922, 15.178, 10.304], [-2.362, 6.611, 10.544], [-7.938, 10.151, 10.454], [0.075, 6.39, 10.579], [-8.349, 12.532, 10.653], [-3.476, 11.708, 10.641], [2.521, 5.6, 10.512], [-0.333, 8.64, 10.696], [-5.601, 9.748, 10.278], [0.662, 3.421, 10.822], [-0.837, 5.134, 12.376], [-4.875, 13.209, 12.409], [-7.824, 16.109, 12.35], [-1.868, 10.174, 12.394], [-3.932, 8.168, 12.322], [-9.834, 14.078, 12.463], [-6.89, 11.059, 12.422], [1.185, 7.137, 12.455], [-3.344, 5.686, 13.073], [-0.352, 2.561, 13.103], [-4.368, 10.67, 13.125], [1.677, 4.59, 13.108], [-1.39, 7.639, 13.091], [-6.369, 8.604, 13.142], [-9.405, 11.63, 13.178], [-7.362, 13.598, 13.155], [-5.863, 12.134, 14.758], [-8.874, 15.144, 14.691], [0.136, 6.114, 14.721], [-2.862, 9.127, 14.682], [-7.882, 10.119, 14.781], [-10.916, 13.112, 14.756], [-1.846, 4.136, 14.738], [-4.842, 7.128, 14.733], [-6.383, 14.609, 15.526], [2.62, 5.607, 15.479], [-0.364, 8.622, 15.46], [-3.364, 11.616, 15.484], [-8.373, 12.643, 15.497], [0.653, 3.622, 15.477], [-2.336, 6.639, 15.488], [-5.345, 9.641, 15.475], [-4.871, 13.106, 17.137], [-7.896, 16.123, 17.071], [1.118, 7.121, 17.076], [-1.864, 10.122, 17.084], [-6.859, 11.15, 17.092], [-9.884, 14.15, 17.062], [-0.849, 5.14, 17.119], [-3.837, 8.118, 17.08], [-9.356, 11.624, 17.897], [-0.407, 2.59, 17.813], [-3.371, 5.6, 17.88], [-6.337, 8.661, 17.803], [-7.376, 13.62, 17.885], [1.644, 4.636, 17.848], [-1.334, 7.64, 17.895], [-4.396, 10.586, 17.875]]}, "structure_relaxed_in_r2scan": {"lattice_angstrom": [[4.012, 4.012, 0.0], [-12.035, 12.035, 0.0], [3.38, -0.584, 34.01]], "species": ["W", "Rh", "Rh", "W", "Rh", "Rh", "W", "W", "Rh", "Rh", "Rh", "Rh", "Rh", "Rh", "Rh", "Rh", "P", "Rh", "Rh", "Rh", "P", "P", "Rh", "Rh", "Rh", "P", "P", "P", "Rh", "Rh", "Rh", "In", "In", "In", "In", "In", "In", "P", "P", "P", "P", "P", "P", "Al", "Al", "Al", "Al", "Al", "Al", "P", "P", "P", "P", "P", "P", "In", "In", "In", "In", "In", "In", "P", "P", "P", "P", "P", "P", "Al", "Al", "Al", "Al", "Al", "Al", "P", "P", "P", "P", "P", "P", "In", "In", "In", "In", "In", "In", "P", "P", "P", "P", "P", "P", "Al", "Al", "Al", "Al", "Al", "Al", "P", "P", "P", "P", "P", "P", "In", "In", "In", "In", "In", "In", "Rh", "P", "P", "P", "P", "Rh", "Al", "Al", "Al", "Al", "Al", "Al", "Rh", "P", "P", "Rh", "Rh", "Rh", "Rh", "Rh", "Rh", "Rh", "Rh", "Rh", "Rh", "Rh", "Rh", "Rh", "Rh", "W", "W", "Rh", "Rh", "Rh", "W", "W", "Rh", "W", "W", "W", "W", "Rh", "Rh", "Rh", "Rh", "Rh", "Rh", "Rh", "Rh", "Rh", "Rh", "Rh", "Rh", "Rh", "Rh", "Rh", "Rh", "Rh", "Rh", "Rh", "Rh", "Rh", "Rh", "Rh", "Rh", "W", "W", "W", "W"], "cartesian_positions_angstrom": [[1.778, 5.713, -14.749], [-0.211, 3.652, -14.732], [-6.18, 9.707, -14.636], [-4.265, 11.734, -14.633], [-9.381, 12.773, -14.568], [-3.18, 6.743, -14.562], [-1.223, 8.684, -14.573], [-7.193, 14.785, -14.556], [-6.81, 12.252, -14.078], [-2.731, 4.136, -13.992], [-5.73, 7.164, -13.839], [-8.77, 10.154, -13.863], [-0.698, 6.127, -13.814], [2.262, 3.262, -13.738], [-3.641, 9.271, -13.696], [0.12, 1.216, -13.679], [0.208, 3.432, -12.498], [-4.119, 5.677, -12.246], [1.37, 5.365, -12.183], [-7.966, 13.697, -12.211], [-3.552, 10.992, -12.087], [-7.776, 11.298, -12.131], [-6.77, 9.127, -12.092], [-10.051, 11.821, -12.05], [-2.158, 7.645, -12.0], [-4.605, 7.975, -11.974], [0.13, 7.401, -12.035], [3.616, 3.845, -11.856], [-5.564, 11.921, -11.789], [-1.731, 4.194, -11.561], [-0.07, 1.837, -10.918], [-2.027, 9.623, -10.121], [-5.967, 13.969, -10.058], [-9.657, 13.654, -10.014], [-2.157, 6.1, -9.788], [-5.938, 10.227, -9.749], [-2.19, 2.574, -9.527], [0.114, 1.984, -8.406], [-4.176, 6.021, -8.274], [-3.899, 9.994, -8.315], [-8.036, 10.022, -8.324], [-7.895, 13.995, -8.272], [-0.157, 6.069, -8.161], [0.005, -0.002, -7.048], [-7.992, 8.011, -7.026], [0.031, 3.975, -7.027], [-4.065, 8.021, -6.993], [-8.01, 12.004, -6.97], [-4.064, 4.071, -6.904], [-5.989, 12.022, -5.705], [-10.038, 12.035, -5.705], [-2.068, 8.024, -5.665], [-6.035, 8.033, -5.678], [2.023, 4.011, -5.717], [-1.989, 4.008, -5.706], [-6.018, 10.03, -4.14], [-6.018, 14.041, -4.14], [-2.006, 6.018, -4.14], [-2.006, 10.03, -4.14], [-10.03, 14.041, -4.14], [2.006, 6.018, -4.14], [-4.012, 10.03, -2.588], [-8.024, 10.03, -2.588], [0.0, 6.018, -2.588], [-4.012, 6.018, -2.588], [-8.024, 14.041, -2.588], [0.0, 2.006, -2.588], [-4.012, 12.035, -1.294], [-8.024, 12.035, -1.294], [0.0, 8.024, -1.294], [-4.012, 8.024, -1.294], [0.0, 0.0, -1.294], [0.0, 4.012, -1.294], [-6.018, 12.035, 0.0], [-10.03, 12.035, 0.0], [-2.006, 8.024, 0.0], [-6.018, 8.024, 0.0], [2.006, 4.012, 0.0], [-2.006, 4.012, 0.0], [-6.018, 10.03, 1.552], [-6.018, 14.041, 1.552], [-2.006, 6.018, 1.552], [-2.006, 10.03, 1.552], [-10.03, 14.041, 1.552], [2.006, 6.018, 1.552], [-4.012, 10.03, 3.104], [-8.024, 10.03, 3.104], [0.0, 6.018, 3.104], [-4.012, 6.018, 3.104], [-8.024, 14.041, 3.104], [0.0, 2.006, 3.104], [-4.012, 12.035, 4.398], [-8.024, 12.035, 4.398], [0.0, 8.024, 4.398], [-4.012, 8.024, 4.398], [0.0, 0.0, 4.398], [0.0, 4.012, 4.398], [-6.011, 12.034, 5.76], [-10.036, 11.965, 5.718], [-2.006, 8.004, 5.694], [-6.002, 8.141, 5.712], [2.022, 4.044, 5.67], [-2.032, 3.984, 5.667], [-6.513, 10.062, 7.438], [1.644, 6.021, 7.252], [2.036, 2.002, 7.137], [-2.028, 10.079, 7.109], [-1.803, 6.002, 7.227], [-9.494, 10.028, 7.377], [-0.11, 5.064, 8.939], [-7.915, 13.736, 8.708], [-3.962, 5.906, 8.762], [-3.982, 10.51, 8.734], [-0.022, 2.64, 8.75], [-6.326, 14.576, 10.356], [-1.914, 4.078, 10.271], [-5.914, 12.18, 10.377], [-10.848, 13.058, 10.25], [-5.042, 7.332, 10.247], [-2.824, 9.109, 10.33], [-8.936, 15.185, 10.331], [-2.356, 6.592, 10.52], [-7.936, 10.148, 10.484], [0.068, 6.394, 10.627], [-8.358, 12.523, 10.665], [-3.474, 11.743, 10.663], [2.53, 5.612, 10.451], [-0.324, 8.641, 10.698], [-5.562, 9.767, 10.329], [0.639, 3.418, 10.837], [-0.857, 5.154, 12.395], [-4.875, 13.21, 12.423], [-7.83, 16.136, 12.34], [-1.865, 10.191, 12.4], [-3.916, 8.138, 12.326], [-9.837, 14.075, 12.444], [-6.889, 11.066, 12.422], [1.186, 7.123, 12.454], [-3.377, 5.648, 13.076], [-0.34, 2.591, 13.101], [-4.377, 10.674, 13.078], [1.673, 4.568, 13.068], [-1.39, 7.669, 13.084], [-6.365, 8.609, 13.151], [-9.405, 11.634, 13.166], [-7.36, 13.594, 13.102], [-5.865, 12.137, 14.75], [-8.872, 15.134, 14.659], [0.135, 6.115, 14.708], [-2.864, 9.141, 14.666], [-7.876, 10.128, 14.751], [-10.912, 13.125, 14.717], [-1.859, 4.136, 14.726], [-4.839, 7.122, 14.721], [-6.383, 14.624, 15.471], [2.619, 5.603, 15.439], [-0.369, 8.621, 15.448], [-3.362, 11.624, 15.448], [-8.378, 12.641, 15.454], [0.645, 3.616, 15.432], [-2.334, 6.646, 15.468], [-5.346, 9.637, 15.434], [-4.858, 13.127, 17.103], [-7.869, 16.152, 17.033], [1.122, 7.13, 17.068], [-1.857, 10.137, 17.078], [-6.863, 11.144, 17.066], [-9.906, 14.138, 17.018], [-0.856, 5.123, 17.095], [-3.84, 8.117, 17.08], [-9.362, 11.635, 17.854], [-0.401, 2.585, 17.768], [-3.375, 5.603, 17.842], [-6.336, 8.661, 17.763], [-7.375, 13.621, 17.797], [1.652, 4.634, 17.777], [-1.335, 7.632, 17.849], [-4.396, 10.6, 17.82]]}}, {"contact_face": "(10-10)", "contact_strains_percent": [5.8, -3.8], "area_angstrom2": 96.6, "formula": "Al24In25P53Rh65W16", "electron_barrier_eV": 1.2, "hole_barrier_eV": 1.04, "interface_energy_J_per_m2": 0.23, "rough_electron_barriers_at_the_semiconductors_upper_and_lower_faces_from_the_field_in_its_middle_eV": [1.09, 1.3], "k_mesh": [4, 4, 1], "largest_force_eV_per_angstrom": 0.063, "relaxation_settled": true, "thickest_mixed_layer_angstrom": 2.8, "contact_atoms": 81, "contact_atoms_over_3.6_angstrom_from_the_semiconductors": 34, "structure_from_the_learned_potential": {"lattice_angstrom": [[4.012, 8.024, 0.0], [-8.024, 8.024, 0.0], [-4.074, -0.265, 35.021]], "species": ["W", "Rh", "Rh", "W", "Rh", "W", "W", "Rh", "Rh", "Rh", "Rh", "Rh", "Rh", "Rh", "Rh", "Rh", "P", "P", "P", "P", "Rh", "Rh", "Rh", "Rh", "Rh", "P", "P", "Rh", "In", "Rh", "Rh", "In", "In", "In", "In", "In", "In", "P", "P", "P", "P", "P", "P", "Al", "Al", "Al", "Al", "Al", "Al", "P", "P", "P", "P", "P", "P", "In", "In", "In", "In", "In", "In", "P", "P", "P", "P", "P", "P", "Al", "Al", "Al", "Al", "Al", "Al", "P", "P", "P", "P", "P", "P", "In", "In", "In", "In", "In", "In", "P", "P", "P", "P", "P", "P", "Al", "Al", "Al", "Al", "Al", "Al", "P", "P", "P", "P", "P", "P", "In", "In", "In", "In", "In", "In", "P", "P", "P", "P", "P", "P", "Rh", "Al", "Al", "Rh", "Al", "Al", "Al", "Al", "P", "P", "P", "P", "Rh", "Rh", "Rh", "Rh", "Rh", "Rh", "Rh", "P", "Rh", "Rh", "Rh", "Rh", "Rh", "Rh", "Rh", "Rh", "W", "W", "Rh", "W", "Rh", "Rh", "Rh", "W", "Rh", "Rh", "Rh", "Rh", "W", "W", "W", "W", "Rh", "Rh", "Rh", "Rh", "Rh", "Rh", "Rh", "Rh", "Rh", "Rh", "Rh", "Rh", "Rh", "Rh", "Rh", "Rh", "W", "W", "W", "W", "Rh", "Rh", "Rh", "Rh"], "cartesian_positions_angstrom": [[-1.851, 8.896, -14.797], [-2.444, 13.918, -14.742], [-4.395, 9.912, -14.807], [1.087, 2.883, -14.728], [0.634, 7.924, -14.623], [3.163, 7.0, -14.729], [-3.962, 4.875, -14.661], [-1.441, 4.019, -14.641], [-4.661, 12.404, -13.976], [-4.149, 7.42, -13.938], [-1.117, 1.467, -13.919], [-6.61, 8.515, -13.951], [0.872, 5.357, -13.847], [-1.603, 6.555, -13.654], [0.377, 10.466, -13.76], [-2.179, 11.269, -13.882], [-3.715, 13.989, -12.606], [-0.104, 7.804, -12.33], [-0.436, 3.83, -12.551], [-4.353, 10.176, -12.572], [-5.374, 5.638, -12.261], [2.215, 7.305, -12.32], [-2.351, 8.831, -12.154], [-6.315, 11.225, -11.92], [-2.648, 4.449, -11.956], [-0.807, 11.496, -12.008], [-3.394, 6.798, -11.825], [-5.234, 8.372, -11.542], [0.137, 0.852, -11.456], [-3.377, 11.897, -11.529], [0.047, 5.72, -11.268], [1.853, 10.387, -10.165], [2.485, 5.344, -10.3], [-2.05, 10.137, -9.801], [-5.967, 6.422, -9.726], [-5.921, 10.075, -9.526], [-2.135, 5.718, -9.627], [0.167, 5.976, -8.568], [0.034, 10.028, -8.363], [-4.041, 14.06, -8.319], [-0.144, 2.044, -8.328], [-3.919, 10.044, -8.075], [-4.056, 6.015, -8.089], [0.031, 7.955, -7.156], [0.014, 4.062, -7.087], [-0.101, 0.037, -7.026], [-3.979, 12.112, -6.932], [0.012, 11.977, -6.937], [-3.98, 8.023, -6.838], [-1.984, 12.033, -5.652], [-6.083, 8.029, -5.702], [1.994, 4.025, -5.711], [1.946, 8.015, -5.708], [-1.963, 4.017, -5.704], [-1.912, 8.011, -5.696], [-2.006, 10.03, -4.14], [-6.018, 6.018, -4.14], [-6.018, 10.03, -4.14], [2.006, 6.018, -4.14], [2.006, 10.03, -4.14], [-2.006, 6.018, -4.14], [0.0, 10.03, -2.588], [-4.012, 6.018, -2.588], [-4.012, 10.03, -2.588], [-4.012, 14.041, -2.588], [0.0, 2.006, -2.588], [0.0, 6.018, -2.588], [0.0, 12.035, -1.294], [-4.012, 8.024, -1.294], [-4.012, 12.035, -1.294], [0.0, 0.0, -1.294], [0.0, 4.012, -1.294], [0.0, 8.024, -1.294], [-2.006, 12.035, 0.0], [-6.018, 8.024, 0.0], [2.006, 4.012, 0.0], [2.006, 8.024, 0.0], [-2.006, 4.012, 0.0], [-2.006, 8.024, 0.0], [-2.006, 10.03, 1.552], [-6.018, 6.018, 1.552], [-6.018, 10.03, 1.552], [2.006, 6.018, 1.552], [2.006, 10.03, 1.552], [-2.006, 6.018, 1.552], [0.0, 10.03, 3.104], [-4.012, 6.018, 3.104], [-4.012, 10.03, 3.104], [-4.012, 14.041, 3.104], [0.0, 2.006, 3.104], [0.0, 6.018, 3.104], [0.0, 12.035, 4.398], [-4.012, 8.024, 4.398], [-4.012, 12.035, 4.398], [0.0, 0.0, 4.398], [0.0, 4.012, 4.398], [0.0, 8.024, 4.398], [-1.995, 12.073, 5.724], [-5.984, 8.006, 5.741], [2.027, 3.87, 5.63], [2.013, 8.041, 5.614], [-2.056, 3.992, 5.701], [-2.047, 8.156, 5.779], [2.231, 5.977, 6.971], [1.796, 9.973, 7.23], [-2.126, 6.044, 7.199], [-5.922, 6.036, 7.345], [-5.975, 9.974, 7.388], [-2.184, 10.23, 7.486], [0.14, 5.882, 8.37], [-0.157, 1.79, 8.596], [-0.122, 9.782, 8.975], [-4.207, 10.767, 9.077], [-3.864, 14.419, 9.166], [-3.72, 6.201, 9.245], [-5.597, 12.801, 9.374], [0.057, 3.88, 9.582], [-0.033, 7.593, 9.93], [-1.863, 13.59, 10.05], [-3.136, 7.856, 10.855], [-0.424, 1.455, 10.957], [1.028, 10.704, 10.955], [-3.959, 12.528, 11.045], [1.954, 6.031, 11.326], [-5.86, 9.187, 11.33], [-1.562, 11.541, 11.322], [-1.298, 6.03, 11.391], [-3.477, 5.195, 11.429], [-3.743, 10.162, 11.42], [-3.887, 15.063, 11.458], [-1.102, 9.272, 11.47], [-6.368, 11.34, 11.628], [1.525, 8.222, 11.705], [-0.948, 3.884, 11.748], [-5.611, 6.25, 12.194], [0.352, 6.15, 13.135], [-4.667, 8.168, 13.137], [-2.13, 7.199, 13.174], [-7.233, 9.119, 13.238], [-0.2, 11.181, 13.259], [-2.676, 12.228, 13.262], [-5.159, 13.184, 13.274], [-1.731, 2.1, 13.425], [0.034, 8.657, 13.976], [-4.978, 10.679, 14.007], [-2.478, 9.676, 13.993], [-2.017, 4.661, 14.088], [0.531, 3.631, 14.088], [2.587, 7.632, 14.12], [-4.424, 5.66, 14.121], [-3.01, 14.712, 14.182], [1.002, 10.691, 15.653], [-0.935, 6.653, 15.564], [-5.913, 8.657, 15.588], [-3.973, 12.661, 15.635], [-0.448, 1.628, 15.622], [1.543, 5.624, 15.587], [-3.415, 7.678, 15.567], [-1.474, 11.659, 15.605], [-0.725, 4.129, 16.403], [1.288, 8.143, 16.395], [-3.706, 10.149, 16.391], [-5.727, 6.118, 16.444], [-6.194, 11.168, 16.406], [-4.201, 15.178, 16.476], [-1.201, 9.18, 16.392], [-3.19, 5.203, 16.472], [-7.172, 9.156, 17.95], [-5.211, 13.163, 17.99], [-2.166, 7.195, 17.979], [-0.214, 11.215, 18.014], [-1.733, 2.135, 17.952], [0.292, 6.133, 17.932], [-4.682, 8.135, 17.972], [-2.742, 12.139, 17.986], [0.546, 3.64, 18.746], [2.513, 7.63, 18.767], [-2.444, 9.679, 18.836], [-4.438, 5.675, 18.867], [-4.939, 10.655, 18.803], [-2.934, 14.64, 18.823], [0.05, 8.671, 18.74], [-1.966, 4.671, 18.793]]}, "structure_relaxed_in_r2scan": {"lattice_angstrom": [[4.012, 8.024, 0.0], [-8.024, 8.024, 0.0], [-4.081, -0.28, 35.016]], "species": ["W", "Rh", "Rh", "W", "Rh", "W", "W", "Rh", "Rh", "Rh", "Rh", "Rh", "Rh", "Rh", "Rh", "Rh", "P", "P", "P", "P", "Rh", "Rh", "Rh", "Rh", "Rh", "P", "P", "Rh", "In", "Rh", "Rh", "In", "In", "In", "In", "In", "In", "P", "P", "P", "P", "P", "P", "Al", "Al", "Al", "Al", "Al", "Al", "P", "P", "P", "P", "P", "P", "In", "In", "In", "In", "In", "In", "P", "P", "P", "P", "P", "P", "Al", "Al", "Al", "Al", "Al", "Al", "P", "P", "P", "P", "P", "P", "In", "In", "In", "In", "In", "In", "P", "P", "P", "P", "P", "P", "Al", "Al", "Al", "Al", "Al", "Al", "P", "P", "P", "P", "P", "P", "In", "In", "In", "In", "In", "In", "P", "P", "P", "P", "P", "P", "Rh", "Al", "Al", "Rh", "Al", "Al", "Al", "Al", "P", "P", "P", "P", "Rh", "Rh", "Rh", "Rh", "Rh", "Rh", "Rh", "P", "Rh", "Rh", "Rh", "Rh", "Rh", "Rh", "Rh", "Rh", "W", "W", "Rh", "W", "Rh", "Rh", "Rh", "W", "Rh", "Rh", "Rh", "Rh", "W", "W", "W", "W", "Rh", "Rh", "Rh", "Rh", "Rh", "Rh", "Rh", "Rh", "Rh", "Rh", "Rh", "Rh", "Rh", "Rh", "Rh", "Rh", "W", "W", "W", "W", "Rh", "Rh", "Rh", "Rh"], "cartesian_positions_angstrom": [[-1.822, 8.922, -14.841], [-2.475, 13.928, -14.746], [-4.388, 9.948, -14.842], [1.144, 2.92, -14.748], [0.707, 7.891, -14.643], [3.162, 7.021, -14.75], [-3.957, 4.939, -14.673], [-1.486, 4.066, -14.657], [-4.647, 12.42, -13.942], [-4.087, 7.511, -13.94], [-1.057, 1.562, -13.883], [-6.56, 8.546, -13.953], [0.856, 5.329, -13.852], [-1.569, 6.613, -13.678], [0.278, 10.362, -13.778], [-2.184, 11.274, -13.99], [-3.663, 14.008, -12.6], [-0.058, 7.83, -12.355], [-0.458, 3.764, -12.583], [-4.372, 10.219, -12.611], [-5.32, 5.729, -12.306], [2.247, 7.312, -12.323], [-2.278, 8.887, -12.151], [-6.312, 11.22, -11.896], [-2.659, 4.443, -11.948], [-0.814, 11.583, -12.144], [-3.318, 6.836, -11.849], [-5.162, 8.394, -11.534], [0.196, 0.809, -11.462], [-3.155, 11.816, -11.568], [0.06, 5.701, -11.3], [1.861, 10.425, -10.141], [2.486, 5.311, -10.301], [-2.092, 10.157, -9.734], [-5.992, 6.333, -9.76], [-5.928, 10.104, -9.519], [-2.104, 5.747, -9.631], [0.171, 5.98, -8.553], [0.024, 10.013, -8.361], [-4.056, 14.052, -8.312], [-0.16, 2.038, -8.329], [-3.956, 10.016, -8.021], [-4.064, 6.002, -8.119], [0.013, 7.944, -7.142], [-0.002, 4.067, -7.083], [-0.118, 0.026, -7.026], [-3.992, 12.108, -6.916], [0.01, 11.971, -6.944], [-4.008, 7.986, -6.822], [-1.986, 12.033, -5.656], [-6.105, 8.024, -5.695], [1.979, 4.024, -5.703], [1.935, 8.016, -5.702], [-1.973, 4.014, -5.7], [-1.934, 8.008, -5.692], [-2.006, 10.03, -4.14], [-6.018, 6.018, -4.14], [-6.018, 10.03, -4.14], [2.006, 6.018, -4.14], [2.006, 10.03, -4.14], [-2.006, 6.018, -4.14], [0.0, 10.03, -2.588], [-4.012, 6.018, -2.588], [-4.012, 10.03, -2.588], [-4.012, 14.041, -2.588], [0.0, 2.006, -2.588], [0.0, 6.018, -2.588], [0.0, 12.035, -1.294], [-4.012, 8.024, -1.294], [-4.012, 12.035, -1.294], [0.0, 0.0, -1.294], [0.0, 4.012, -1.294], [0.0, 8.024, -1.294], [-2.006, 12.035, 0.0], [-6.018, 8.024, 0.0], [2.006, 4.012, 0.0], [2.006, 8.024, 0.0], [-2.006, 4.012, 0.0], [-2.006, 8.024, 0.0], [-2.006, 10.03, 1.552], [-6.018, 6.018, 1.552], [-6.018, 10.03, 1.552], [2.006, 6.018, 1.552], [2.006, 10.03, 1.552], [-2.006, 6.018, 1.552], [0.0, 10.03, 3.104], [-4.012, 6.018, 3.104], [-4.012, 10.03, 3.104], [-4.012, 14.041, 3.104], [0.0, 2.006, 3.104], [0.0, 6.018, 3.104], [0.0, 12.035, 4.398], [-4.012, 8.024, 4.398], [-4.012, 12.035, 4.398], [0.0, 0.0, 4.398], [0.0, 4.012, 4.398], [0.0, 8.024, 4.398], [-2.0, 12.049, 5.71], [-5.988, 8.006, 5.751], [2.027, 3.85, 5.63], [2.017, 8.05, 5.625], [-2.06, 3.973, 5.716], [-2.046, 8.149, 5.776], [2.24, 5.966, 6.944], [1.805, 9.96, 7.269], [-2.118, 6.037, 7.193], [-5.92, 6.003, 7.316], [-5.965, 9.966, 7.402], [-2.193, 10.211, 7.475], [0.148, 5.886, 8.357], [-0.142, 1.771, 8.631], [-0.138, 9.816, 8.983], [-4.205, 10.796, 9.079], [-3.822, 14.474, 9.178], [-3.686, 6.282, 9.268], [-5.576, 12.867, 9.345], [0.072, 3.888, 9.58], [-0.051, 7.595, 9.912], [-1.825, 13.641, 10.0], [-3.131, 7.923, 10.883], [-0.426, 1.47, 10.997], [1.055, 10.721, 10.945], [-3.919, 12.579, 11.018], [1.954, 6.028, 11.353], [-5.859, 9.269, 11.369], [-1.567, 11.565, 11.329], [-1.309, 6.07, 11.364], [-3.464, 5.19, 11.417], [-3.73, 10.228, 11.451], [-3.883, 15.074, 11.544], [-1.096, 9.316, 11.472], [-6.33, 11.441, 11.656], [1.501, 8.228, 11.711], [-0.928, 3.925, 11.75], [-5.558, 6.259, 12.192], [0.35, 6.167, 13.13], [-4.66, 8.195, 13.129], [-2.12, 7.238, 13.166], [-7.218, 9.149, 13.237], [-0.189, 11.211, 13.256], [-2.671, 12.254, 13.27], [-5.138, 13.228, 13.295], [-1.716, 2.113, 13.413], [0.052, 8.675, 13.975], [-4.969, 10.723, 14.02], [-2.466, 9.681, 14.023], [-2.026, 4.672, 14.085], [0.513, 3.635, 14.092], [2.591, 7.655, 14.105], [-4.429, 5.702, 14.146], [-2.993, 14.739, 14.197], [1.001, 10.718, 15.643], [-0.946, 6.656, 15.555], [-5.896, 8.693, 15.588], [-3.969, 12.668, 15.642], [-0.436, 1.644, 15.599], [1.547, 5.646, 15.57], [-3.393, 7.695, 15.557], [-1.46, 11.679, 15.595], [-0.736, 4.129, 16.399], [1.284, 8.159, 16.379], [-3.701, 10.159, 16.39], [-5.748, 6.127, 16.434], [-6.196, 11.196, 16.393], [-4.212, 15.18, 16.453], [-1.186, 9.2, 16.383], [-3.202, 5.215, 16.476], [-7.158, 9.172, 17.931], [-5.21, 13.185, 17.993], [-2.154, 7.212, 17.968], [-0.217, 11.209, 18.035], [-1.76, 2.127, 17.935], [0.286, 6.135, 17.913], [-4.683, 8.132, 17.954], [-2.737, 12.136, 17.978], [0.54, 3.653, 18.732], [2.527, 7.636, 18.779], [-2.442, 9.697, 18.865], [-4.447, 5.674, 18.87], [-4.92, 10.671, 18.764], [-2.939, 14.643, 18.8], [0.048, 8.651, 18.75], [-1.946, 4.68, 18.797]]}}], "notes_on_the_results": {"notes": ["in cell 2 the two interfaces together are rich in the semiconductor's anions, as the search could choose among a face's endings and add atoms; a real contact with fewer to draw on could have another barrier", "in all of its cells the two crystals have mixed, so the interface isn't abrupt: the barrier there is that of the mixed layer found, and not of the contact's own crystal and face, and the interface energy includes the heat of that reaction, as far as this thin cell and short search let it go", "the search could add or remove atoms at the chemical potentials given, as if from a reservoir, and the interface energy includes what that gained; had the two crystals been their only source, with pure elements left over or the alloy's proportions shifted, the same cells would give 0.48 J/m², or less if those elements reacted in turn", "along (001) this ordered alloy is a stack of pure planes, and the search tried only three of each face's four endings, so which parent compound's layer meets the contact, and a surplus of up to a plane, may come from that limit or from only a slight preference"]}, "run_times": ["structure search with the learned potential PET-MAD, 4 runs (153 to 183 atoms): 782 to 1,075 s each on 16 vCPUs (AMD EPYC).", "r²SCAN relaxation in our DFT code, 2 runs (178 to 183 atoms): 270 to 518 s each on 16 vCPUs (AMD EPYC, Intel Xeon).", "r²SCAN single point in our DFT code (178 atoms): 2,015 s on 16 vCPUs (AMD EPYC).", "r²SCAN single point in our DFT code (183 atoms): 160 s on 60 vCPUs (AMD EPYC)."]}